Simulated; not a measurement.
{"formula": "Au2CuAl", "space_group": "C2/m", "property": "Bader charges", "method": {"name": "r²SCAN, with Bader's analysis of the density", "program": "our DFT code", "known_error": "In our tests on over 100 crystals, our DFT code's and VASP's mean charges of an element differed by 0.01 e in the median, and by about 0.3 e at most, in perchlorates, where our DFT code's match a calculation with all the electrons."}, "notes": ["A Bader charge is not an oxidation state: in a salt it's usually smaller, and in an alloy it also counts how the atoms share the space.", "Our own script averages the atoms' charges, and gives any maximum of the density on a bond between two like atoms of a non-metal or metalloid to those atoms.", "Electrons between the atoms, as in an electride, count as an atom's unless the density has a maximum there.", "The values leave out spin–orbit coupling."], "structure": {"cell": {"a": 9.139, "b": 5.869, "c": 4.542, "beta": 96.8}, "sites": [["Au", "8j", 0.1096, 0.2498, 0.2799], ["Cu", "4i", 0.3569, 0, 0.2118], ["Al", "4i", 0.1436, 0, 0.782]], "relaxed_in": "r²SCAN", "starting_structure": "a calculated one from the Alexandria database"}, "values": {"mean_charges_e": {"Au": -1.04, "Cu": 0.19, "Al": 1.88}, "mean_basin_volumes_Å3": {"Au": 21.1, "Cu": 11.7, "Al": 6.6}}, "ground_state": {"method": "r²SCAN", "program": "our DFT code", "energy_above_hull_meV_per_atom": 9, "magnetic_order": "none"}, "notes_on_the_results": {"notes": ["The remaining notes are on the crystal's structure and ground state.", "The crystal lies 9 meV per atom above another structure of this formula, one from the Materials Project in space group Fm-3m."]}, "run_times": {"this_property": ["Our DFT code, r²SCAN single point with Bader charges (8 atoms, 768 k-points): 12 s on 16 vCPUs (Intel Xeon)."]}}